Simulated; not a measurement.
{"formula": "AgAlSeS", "space_group": "Cc", "property": "band gap", "method": {"name": "HSE06, without phonons or spin–orbit coupling, but for the values that name the coupling", "program": "dft", "known_error": "In our tests on 80 compounds of Cu or Ag, HSE06 missed the measured gap by 0.35 eV on average, and was usually too narrow."}, "structure": {"cell": {"a": 8.291, "b": 8.303, "c": 6.678, "beta": 127.37}, "sites": [["Ag", "4a", 0, 0.1411, 0], ["Al", "4a", 0.0155, 0.3801, 0.5005], ["Se", "4a", 0.1541, 0.1401, 0.7466], ["S", "4a", 0.1167, 0.4012, 0.2538]], "relaxed_in": "r²SCAN", "starting_structure": "a calculated one, made by putting other elements into a structure from the Materials Project or the Crystallography Open Database and relaxing it with the learned potential PET-OMat"}, "values": {"band_gap_eV": 2.69, "gap_type": "direct", "valence_top_at": "Γ", "conduction_bottom_at": "Γ", "least_direct_gap_eV": 2.69, "band_gap_with_spin_orbit_eV": 2.67}, "ground_state": {"method": "r²SCAN", "program": "dft", "energy_above_hull_meV_per_atom": 4, "band_gap_eV": 2.12, "magnetic_order": "none"}, "notes_on_the_results": {"notes": ["The gap with spin–orbit coupling is HSE06's, less the 0.02 eV that the coupling takes from the gap in r²SCAN on this structure."]}, "run_times": {"this_property": ["HSE06 single point with band energies (8 atoms, 60 k-points, bands at 3 k-points): 33 s on 16 vCPUs (AMD EPYC).", "r²SCAN+SOC single point with band energies (8 atoms, 60 k-points, with a search for the band edges): 1.9 min on 16 vCPUs (AMD EPYC).", "Together these used 39 vCPU-minutes.", "Of these, the runs added for a study of the band edges with spin–orbit coupling used 30 vCPU-minutes."]}}